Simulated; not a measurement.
{"formula": "Li4Sm3Ge4", "space_group": "Immm", "property": "optical response and colour of a metal", "method": {"name": "r²SCAN", "program": "our DFT code", "known_error": "In our tests on 21 metals, its reflectance near 633 nm missed the measured one by 4 percentage points in the median, but by 19 to 28 in copper, TiN and AuAl₂, and in an earlier test by 38 in VN."}, "notes": ["The spectrum is that of independent particles, without local fields or spin–orbit coupling. The free electrons' damping isn't calculated, but taken as 0.1 eV. The transitions between bands are smeared by 0.1 eV, and their lifetimes, which would smooth peaks and dips, are left out.", "A reflectance is a flat surface's at normal incidence, and the colour is that of its mirror reflection in daylight. They and ε are means over polarisations. The film is free-standing and has that mean ε, and the sunlight is AM1.5G. The sphere is far smaller than the wavelength, and a value for a range is a mean over photon energy. The dip is the lowest clear local minimum from 390 to 750 nm, and its place is only rough.", "The 4f electrons of Sm are held in the core, so every transition from or to them is missing.", "The lowest plasmon is taken as the first energy at which ε₁ rises through zero with an ε₂ under 2, or under 5 if that zero is sharp. The strongest peak of energy loss can lie far higher. Over 8 eV ε₁ often grazes zero, so the plasmon can be many eV wide, and another zero could have counted. Its energy hasn't been tested against measurement.", "The remaining notes are on the crystal's structure and ground state.", "Sm is calculated as trivalent, with its 4f electrons held in the core, so their moment and levels are left out. Its PAW file is pslibrary's, regenerated with an added f projector that was set by agreement with VASP."], "structure": {"cell": {"a": 4.373, "b": 6.771, "c": 14.551}, "sites": [["Li", "8l", 0, 0.3094, 0.3282], ["Sm", "2a", 0, 0, 0], ["Sm", "4j", 0.5, 0, 0.3692], ["Ge", "4h", 0, 0.1857, 0.5], ["Ge", "4i", 0, 0, 0.2134]], "relaxed_in": "r²SCAN", "starting_structure": "a measured one from the Crystallography Open Database"}, "values": {"unscreened_plasma_energy_of_free_electrons_eV": 2.77, "least_unscreened_plasma_energy_over_polarisations_eV": 2.21, "polarisation_of_plasmon_and_onset": "along a", "lowest_plasmon_eV": 14.48, "interband_onset_eV": null, "reflectance_percent": {"450 nm": 44, "550 nm": 44, "633 nm": 47, "650 nm": 46}, "permittivity_at_633_nm": {"ε1": 7.3, "ε2": 18}, "dip_in_reflectance": {"wavelength_nm": 740, "reflectance_percent": 42}, "interband_ε2": {"0.5 eV": 28, "0.75 eV": 18, "1 eV": 15, "1.25 eV": 14, "1.5 eV": 14, "2 eV": 17, "3 eV": 14, "5 eV": 9.5}, "colour_CIELAB": {"L*": 73, "a*": 2, "b*": 0, "C*": 2}, "sunlight_absorbed_by_an_opaque_piece_percent": 54, "daylight_through_a_10_nm_film_percent": 29, "width_of_hyperbolic_range_eV": 0.0, "absorption_of_a_small_sphere_in_water_um2_per_um3": {"400 to 700 nm": 14, "700 to 1350 nm": 6.1}, "mean_interband_ε2_from_800_to_2500_nm": 16}, "ground_state": {"method": "r²SCAN", "program": "our DFT code", "energy_above_hull_meV_per_atom": 0, "magnetic_order_without_4f_moments": "none"}, "notes_on_the_results": {"notes": ["The free electrons' plasma energy is 2.77 eV (3.4 along a, 2.2 along b and 2.5 along c). The plasmon is given for light polarised along a, where the crystal conducts best. That polarisation's ε₁ first rises through zero at 0.93 eV, but with an ε₂ of 18 that is too damped to count as a plasmon. The lowest zero that is sharp, or has little loss, is the plasmon at 14.48 eV.", "Up to 8 eV, the mean ε₂ of the transitions between bands has a local peak of 17 at 2.0 eV. For light polarised along a, the ε₂ of the transitions between bands is already over 1 at 0.3 eV, the lowest energy that is looked at, so no onset is given. A clear window, in which it stays under 1 just above the plasmon, is looked for only where the plasmon lies under 5 eV.", "At 633 nm, depending on the polarisation, it reflects 46% along a, 43% along b and 50% along c, a contrast of 7 points.", "The absorption of a small sphere of it in water has no strong, clear peak between 0.5 and 5 eV, but rises to 57 μm² per μm³ by 5 eV. The sphere's plasmon needs ε₁ near −3.5 and a small ε₂.", "From 3.08 eV to 4.92 eV, ε₁ is negative for one polarisation and positive for another, and that is the widest of several such stretches. But to count as hyperbolic it has to be larger in size than ε₂ in both, and no such range is 0.05 eV wide. Within that stretch it comes nearest at 3.88 eV, where ε is 2.8 + 9.6i along a, −3.9 + 9.9i along b and 1.6 + 9.6i along c."]}, "run_times": {"this_property": ["Our DFT code, r²SCAN single point with independent-particle optics (11 atoms, 320 k-points, 78 empty bands): 22 min on 4 vCPUs (AMD EPYC)."]}}